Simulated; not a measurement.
{"formula": "K4MgPu3O12", "space_group": "Im-3m", "property": "magnetic ground state among collinear orders", "method": {"name": "r²SCAN+U (U = 1 eV on Pu)", "program": "dft", "known_error": "Our tests don't give its error for the magnetic order of a compound of Np or Pu, and it can choose the wrong order, or give one to a crystal that really has none."}, "notes": ["The moments are spins alone, and a site's is that within a sphere whose radius is about 0.4 of its atom's shortest bond.", "A label such as O1 counts that element's sites, in the structure's order.", "The values with spin–orbit coupling rest on a further run, with no atom moved and the spins started along c. All the others leave it out. A small change in an actinide's spin doesn't show that the coupling matters little.", "The moments on plutonium are the spins alone, without the orbital moment, which opposes the spin and is usually as large or larger. The real moments on plutonium, and their order, may be quite different, or they may vanish."], "caution": "Some of these results are doubtful; see the notes after them.", "values": {"magnetic_order": "ferromagnetic", "kind_of_order_is_decided_in_this_method": true, "net_moment_μB_per_formula_unit": 6.0, "magnetisation_T": 0.24, "site_moments_μB": {"Pu": 2.03, "O1": -0.09, "O2": -0.15}, "with_spin_orbit": {"sizes_of_spin_moments_μB": {"Pu": 1.85, "O": 0.1}, "net_spin_moment_μB_per_formula_unit": 5.67}, "without_it_on_the_same_k_points": {"sizes_of_spin_moments_μB": {"Pu": 2.03, "O": 0.12}, "net_spin_moment_μB_per_formula_unit": 6.0}, "list_of_orders": [{"order": "parallel spins", "energy_meV_per_magnetic_atom": 0}, {"order": "spins opposed in 1/3 of the Pu–Pu pairs at 4.19 Å and 2/3 at 5.93 Å", "energy_meV_per_magnetic_atom": 5.1}, {"order": "spins opposed in 1/3 of the Pu–Pu pairs at 4.19 Å and half at 5.93 Å", "energy_meV_per_magnetic_atom": 5.7}, {"order": "spins opposed in 2/3 of the Pu–Pu pairs at 4.19 Å and 2/3 at 5.93 Å", "energy_meV_per_magnetic_atom": 11.0}, {"order": "spins opposed in all of the Pu–Pu pairs at 4.19 Å and none at 5.93 Å", "energy_meV_per_magnetic_atom": 19.0}]}, "structure": {"cell": {"a": 8.382}, "sites": [["K", "8c", 0.25, 0.25, 0.25], ["Mg", "2a", 0, 0, 0], ["Pu", "6b", 0, 0.5, 0.5], ["O", "12d", 0.25, 0, 0.5], ["O", "12e", 0.2667, 0, 0]], "relaxed_in": "r²SCAN+U (U = 1 eV on Pu)", "starting_structure": "a calculated one from the Alexandria database"}, "ground_state": {"method": "r²SCAN+U", "program": "dft", "energy_above_hull_meV_per_atom": 54}, "notes_on_the_results": {"notes": ["By their coarse meshes of k-points, the list's energies can be several meV off.", "The pairs that O bridges at over 140° are Pu–O–Pu at 4.19 Å (180°).", "This is the lowest state found from seven collinear starts. The list's distances and energies, per Pu, are from rougher runs with fewer k-points, on the structure relaxed from parallel spins. With the two compared states relaxed and with the full k-points, the best other state lies 4.1 meV per Pu higher. The gap depends on the magnetic order: on the k-points of the final runs in r²SCAN+U, an order with opposed spins at +4.1 meV per Pu has a gap about 0.3 eV wider than the given order's. The list leaves out the state without moments, which lies at +626.", "An order of the f orbitals shifts atoms by up to 0.02 Å, which is averaged out in the structure that is given.", "The electrons with a U may settle in several states, and this is the lowest that a search found in this cell. The orbitals with a U have less symmetry than the starting structure, and the atoms were free to follow."]}}